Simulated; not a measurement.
{"formula": "Zn2Sn2SbAs3", "space_group": "C2", "property": "Seebeck coefficient against doping and temperature", "of": {"carriers": "electrons"}, "method": {"name": "Boltzmann equation at a constant relaxation time, on r²SCAN's bands with spin–orbit coupling and without rVV10", "program": "The DFT code and BoltzTraP2 26.3.1", "known_error": "In our tests on six undoped semimetals at 300 K, it had the wrong sign in four, and missed the measured coefficients by 9 to 177 μV/K. In later tests with the DFT code on ScAs and WSi₂, whose bands overlap by over 1 eV, it had the right signs, and missed their small coefficients by up to 7 μV/K. In our tests on 18 doped crystals with gaps under 1 eV in r²SCAN, it missed 76 measured coefficients by 24 μV/K in the median, and nine in ten by under 100."}, "notes": ["BoltzTraP2 interpolated the bands from 376 k-points that symmetry leaves distinct, and misses further points near the edges by about 4 meV.", "The undoped values hang on the gap, and the coefficient above all on the assumption that electrons and holes have the same relaxation time. At 300 K they hold only for a perfect crystal, since a real one's defects can outnumber so few carriers.", "Each mass is that of one parabolic band with as many electrons and the same conductivity or Seebeck coefficient. Those are of the electrons alone, and count the undoped crystal's own among them.", "The values without an axis are for grains of all orientations side by side. In so low a symmetry the axes are the conductivity's principal ones, which are found anew at each doping and temperature.", "While one sign of carrier conducts, the coefficient depends on how the relaxation time changes with energy, and not on its length. The second set of values has scattering in proportion to the density of states, which in doped crystals missed measurements by more, nearly always falling short, and sometimes had the wrong sign.", "Doping only moves the Fermi level in the static crystal's bands, which is crude at 10²¹ per cm³. Phonon drag and polarons are left out, and whether the crystal can be so doped or so heated isn't calculated.", "The remaining notes are on the crystal's structure and ground state.", "The ground state's two gaps alone don't show whether spin–orbit coupling has inverted the bands.", "With spin–orbit coupling a gap in r²SCAN+rVV10 is usually too narrow, unless the bands are inverted, so it needn't be nearer the real one than the gap without."], "caution": "Some of these results are doubtful; see the notes after them.", "structure": {"cell": {"a": 13.328, "b": 5.943, "c": 5.956, "beta": 116.46}, "sites": [["Zn", "4c", 0.1314, 0, 0.8672], ["Sn", "4c", 0.1276, 0.4761, 0.3874], ["Sb", "2a", 0, 0.7682, 0], ["As", "2b", 0, 0.2106, 0.5], ["As", "4c", 0.2498, 0.7372, 0.7707]], "relaxed_in": "r²SCAN+rVV10", "starting_structure": "a calculated one from the Open Quantum Materials Database"}, "values": {"net_doping_per_cm3": [1e+18, 1e+19, 1e+20, 1e+21], "seebeck_coefficient_microvolt_per_K": {"300 K": [-79, -57, null, null], "600 K": [-126, -126, -104, null], "900 K": [-115, -181, -150, null]}, "seebeck_coefficient_with_scattering_by_density_of_states_microvolt_per_K": {"300 K": [-13, 39, null, null], "600 K": [-46, 28, 27, null], "900 K": [-47, -1, 51, null]}, "seebeck_coefficient_by_axis_microvolt_per_K": {"best conducting": {"300 K": [-77, -57, null, null], "600 K": [-113, -124, -103, null], "900 K": [-94, -173, -149, null]}, "second": {"300 K": [-80, -58, null, null], "600 K": [-130, -129, -106, null], "900 K": [-122, -186, -154, null]}, "third": {"300 K": [-82, -57, null, null], "600 K": [-140, -126, -102, null], "900 K": [-139, -186, -148, null]}}, "conductivity_over_relaxation_time_1e18_per_ohm_m_s": {"300 K": [0.69, 3.1, null, null], "600 K": [0.74, 2.7, 14, null], "900 K": [1.4, 2.5, 13, null]}, "conductivity_over_relaxation_time_by_axis_1e18_per_ohm_m_s": {"best conducting": {"300 K": [0.86, 3.6, null, null], "600 K": [0.92, 3.2, 17, null], "900 K": [1.7, 3.0, 16, null]}, "second": {"300 K": [0.66, 3.1, null, null], "600 K": [0.72, 2.7, 14, null], "900 K": [1.3, 2.5, 14, null]}, "third": {"300 K": [0.54, 2.6, null, null], "600 K": [0.58, 2.2, 11, null], "900 K": [1.1, 2.0, 11, null]}}, "undoped_seebeck_coefficient_microvolt_per_K": {"300 K": -135, "600 K": -95, "900 K": -95}, "undoped_seebeck_coefficient_with_scattering_by_density_of_states_microvolt_per_K": {"300 K": -147, "600 K": -73, "900 K": -54}, "undoped_seebeck_coefficient_by_axis_microvolt_per_K": {"best conducting": {"300 K": -100, "600 K": -72, "900 K": -73}, "second": {"300 K": -152, "600 K": -102, "900 K": -103}, "third": {"300 K": -176, "600 K": -125, "900 K": -123}}, "undoped_conductivity_over_relaxation_time_1e18_per_ohm_m_s": {"300 K": 0.098, "600 K": 0.54, "900 K": 1.3}, "undoped_conductivity_over_relaxation_time_by_axis_1e18_per_ohm_m_s": {"best conducting": {"300 K": 0.13, "600 K": 0.69, "900 K": 1.6}, "second": {"300 K": 0.093, "600 K": 0.51, "900 K": 1.3}, "third": {"300 K": 0.072, "600 K": 0.4, "900 K": 0.99}}, "undoped_carriers_of_each_sign_per_cm3": {"300 K": 8.4e+16, "600 K": 8.4e+17, "900 K": 3.6e+18}, "fermi_level_above_the_conduction_band_bottom_eV": {"300 K": [0.13, 0.32, null, null], "600 K": [0.11, 0.27, 0.48, null], "900 K": [0.12, 0.21, 0.45, null]}, "conductivity_mass_in_electron_masses": {"300 K": [0.041, 0.091, null, null], "600 K": [0.056, 0.1, 0.2, null], "900 K": [0.1, 0.13, 0.21, null]}, "seebeck_mass_in_electron_masses": {"300 K": [0.028, 0.09, null, null], "600 K": [0.041, 0.11, 0.41, null], "900 K": [0.1, 0.16, 0.44, null]}, "highest_power_factor_over_relaxation_time_1e10_W_per_m_K2_s": {"300 K": 4.1, "600 K": 16, "900 K": 35}, "doping_at_that_power_factor_per_cm3": {"300 K": 1e+20, "600 K": 1e+20, "900 K": 2e+20}, "seebeck_coefficient_at_that_power_factor_microvolt_per_K": {"300 K": -54, "600 K": -100, "900 K": -137}, "with_a_coefficient_of_at_least_100_microvolt_per_K": {"highest_power_factor_over_relaxation_time_1e10_W_per_m_K2_s": {"300 K": 0.46}, "doping_at_that_power_factor_per_cm3": {"300 K": 4e+17}, "seebeck_coefficient_at_that_power_factor_microvolt_per_K": {"300 K": -110}}, "gap_of_these_bands_eV": 0.09}, "ground_state": {"method": "r²SCAN+rVV10", "program": "dft", "energy_above_hull_meV_per_atom": 14, "magnetic_order": "none"}, "notes_on_the_results": {"notes": ["The undoped crystal's own electrons and holes change the coefficient by 10 μV/K or more up to 10¹⁸ per cm³ at 600 K and up to 10¹⁹ at 900 K, and the second set's often at heavier doping and lower temperature too. Those values hang on the gap, and on giving electrons and holes the same relaxation time. r²SCAN usually makes a gap too narrow. HSE06 gives these bands a gap of 0.46 eV.", "The bands have a gap of 0.09 eV, against a gap of 0.18 eV without spin–orbit coupling. A narrow gap or an overlap can change much with the method, and these results with it.", "Within 0.3 eV of their bottom, the conduction bands have minima at Γ (one valley).", "A null Seebeck coefficient at one doping is where the Fermi level would lie over 0.5 eV beyond the gap, which wasn't calculated.", "The highest power factor is sought among the dopings of 10¹⁷ to 10²¹ per cm³ that give the coefficient the carriers' own sign, and leave the Fermi level within 0.5 eV of the gap. At 300, 600 and 900 K it is still rising at one of those limits. At 300 K its coefficient is under 100 μV/K in size, so the carriers' own conduction of heat would leave a poor thermoelectric.", "The remaining notes are on the crystal's structure and ground state.", "In r²SCAN+rVV10, a gap as narrow as this crystal's is often half the real one, or less."]}, "run_times": {"this_property": ["r²SCAN single point, 2 runs (8 atoms): 10 s (48 k-points) and 29 s (200 k-points) on 4 vCPUs (Intel Xeon).", "r²SCAN single point with band energies, 2 runs (8 atoms, 128 k-points): 18 s (bands at 5 k-points) and 49 s (bands at 194 k-points) on 4 vCPUs (Intel Xeon).", "r²SCAN single point with band energies (8 atoms, 128 k-points, bands at 5 k-points): 3 s on one H100 GPU.", "r²SCAN+SOC single point with band energies, 4 runs (8 atoms, 96 k-points): from 27 s (bands at 39 k-points) to 74 s (bands at 152 k-points) on 16 vCPUs (AMD EPYC), summing to 3.3 min.", "BoltzTraP2, band interpolation and Boltzmann transport (8 atoms, 14 bands, 376 irreducible k-points): 26 s on 4 vCPUs (AMD EPYC).", "BoltzTraP2, band interpolation and search for valleys (8 atoms, 14 bands, 376 irreducible k-points): 23 s on 4 vCPUs (AMD EPYC).", "Together these used 63 vCPU-minutes and 3 s of an H100."]}}